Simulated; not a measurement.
{"formula": "Sr2CdBiSb", "space_group": "Cmc2_1", "property": "relaxed structure and formation energy", "method": {"name": "r²SCAN+rVV10", "program": "dft"}, "notes": ["A learned potential took the relaxation's first steps, and DFT finished it. No distortion of lower symmetry was looked for, except any that an order of spins or orbitals brings, so the crystal may be unstable against one.", "The values with spin–orbit coupling rest on a further run, with no atom moved. All the others leave it out.", "The hull is built from a list of measured and predicted phases of these elements, in the same method. Most of those were relaxed by a learned potential and then loosely by DFT, which in a few left the potential's cell as it was.", "Without spin–orbit coupling, which lowers free atoms of Tl, Pb, Bi and Po, the cohesive energy is too high.", "A label such as Sr1 counts that element's sites, in the structure's order.", "Our list of phases has no other structure of this formula, so none was compared.", "Its two gaps alone don't show whether spin–orbit coupling has inverted the bands.", "Without spin–orbit coupling, the gap in r²SCAN+rVV10 of a compound of Pb, Bi or Po can be far wider than the real one, as it is in PbTe and Bi₂Te₃.", "With spin–orbit coupling a gap in r²SCAN+rVV10 is usually too narrow, unless the bands are inverted, so it needn't be nearer the real one than the gap without."], "caution": "Some of these results are doubtful; see the notes after them.", "values": {"formation_energy_eV_per_atom": -0.958, "energy_above_hull_meV_per_atom": 0, "cohesive_energy_eV_per_atom": 3.07, "band_gap_eV": 0.56, "gap_is_direct": true, "least_direct_gap_eV": 0.56, "density_g_per_cm3": 6.06, "volume_Å3_per_atom": 33.91, "magnetic_order": "none", "formation_energy_with_spin_orbit_eV_per_atom": -0.948, "band_gap_with_spin_orbit_eV": 0.21, "least_direct_gap_with_spin_orbit_eV": 0.21, "dimensions_of_bonding": 3, "is_polar": true, "nearest_neighbours_Å": {"Cd–Bi": 2.93, "Cd–Sb": 2.96, "Sr–Bi": 3.3}, "neighbours": {"Sr1": "1 Bi at 3.30 Å, 4 Sb at 3.35 Å, 4 Cd (2 at 3.45 and 2 at 3.78 Å) and 3 Sr (2 at 3.96 and 1 at 4.02 Å)", "Sr2": "4 Bi (2 at 3.36, 1 at 3.50 and 1 at 4.28 Å), 2 Sb at 3.43 Å, 3 Cd (1 at 3.96 and 2 at 4.08 Å) and 2 Sr at 4.02 and 4.29 Å", "Cd": "2 Bi at 2.93 Å, 2 Sb at 2.96 and 3.05 Å and 7 Sr at 3.45 to 4.08 Å", "Bi": "2 Cd at 2.93 Å (110° apart) and 6 Sr (4 at 3.30 to 3.50 and 2 at 4.14 to 4.28 Å)", "Sb": "2 Cd at 2.96 and 3.05 Å and 6 Sr (4 at 3.35 and 2 at 3.43 Å)"}, "lowest_mixture_of_other_formulas": [{"formula": "Sr2CdBi2", "space_group": "Cmc2_1", "share_of_atoms": 0.5, "formation_energy_eV_per_atom": -0.887, "structure_is_by_analogy": true}, {"formula": "Sr2CdSb2", "space_group": "Cmc2_1", "share_of_atoms": 0.5, "formation_energy_eV_per_atom": -1.027, "structure_is_by_analogy": true}], "energy_above_that_mixture_meV_per_atom": -1}, "structure": {"cell": {"a": 4.819, "b": 18.21, "c": 7.729}, "sites": [["Sr", "4a", 0, 0.0232, 0], ["Sr", "4a", 0, 0.1988, 0.3156], ["Cd", "4a", 0, 0.4064, 0.1618], ["Bi", "4a", 0, 0.1745, 0.7649], ["Sb", "4a", 0, 0.4343, 0.7841]], "relaxed_in": "r²SCAN+rVV10", "before_relaxation": {"source": "a calculated one from the Open Quantum Materials Database", "space_group": "Cmc2_1", "cell": {"a": 4.841, "b": 18.295, "c": 7.903}, "sites": [["Sr", "4a", 0, 0.0253, 0], ["Sr", "4a", 0, 0.1985, 0.3285], ["Cd", "4a", 0, 0.4076, 0.1605], ["Bi", "4a", 0, 0.175, 0.7634], ["Sb", "4a", 0, 0.4334, 0.7844]]}}, "notes_on_the_results": {"notes": ["With a gap as narrow as this crystal's, r²SCAN+rVV10 can put the wrong valley lowest, as it does in Ge.", "The formation energy is relative to fcc Sr (ferromagnetic in r²SCAN+rVV10, unlike the real metal; the moments lower that metal by about 8 meV per Sr atom), hcp Cd, rhombohedral Bi and rhombohedral Sb.", "No moments survive from a start with parallel spins.", "The band gap is direct, at Γ."], "on_the_method": {"known_error": "On compounds with a large volume per atom in our tests, it missed measured formation enthalpies by 0.06 eV per atom and volumes by 1.7% on average. Its competing phases and elements may have used any of our builds. Put on one zero, their energies agreed within 0.13 meV per atom in nine of ten, but about one magnetic run in fifty ended in another state."}}, "run_times": {"relaxation_and_ground_state": ["The learned potential PET-MAD, first guess at the structure, which DFT may not use (10 atoms): 9 s on 4 vCPUs (AMD EPYC).", "r²SCAN+rVV10 single point, 4 runs (10 atoms): from 8 s (48 k-points) to 18 s (160 k-points) on 4 vCPUs (AMD EPYC), summing to 55 s.", "r²SCAN+rVV10 relaxation (10 atoms, 48 k-points, 6 steps): 17 s on 16 vCPUs (Intel Xeon).", "r²SCAN+rVV10 single point with band energies (10 atoms, 80 k-points, bands at 102 k-points): 30 s on 16 vCPUs (Intel Xeon).", "r²SCAN+rVV10 single point with band energies (10 atoms, 80 k-points, bands at 14 k-points): 14 s on 4 vCPUs (AMD EPYC).", "r²SCAN+rVV10+SOC single point with band energies, 2 runs (10 atoms, 48 k-points): 29 s (with a search for the band edges over many further k-points) and 30 s (bands at 10 k-points) on 16 vCPUs (Intel Xeon).", "Together these used 33 vCPU-minutes."]}}